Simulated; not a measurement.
{"formula": "V3Ni2Rh3", "space_group": "Immm", "property": "orbital make-up of the electronic states", "method": {"name": "r²SCAN, with Löwdin's projections of the states", "program": "our DFT code", "known_error": "In our tests on 61 crystals, our DFT code and VASP agreed within 0.05 eV on a centre and 1 point on a share nine times in ten, but another choice of orbitals often changes a share by 10 to 60% of itself, and typically moves a centre by 0.1 eV, or by 0.3 for an early metal's d and 0.7 for a metal's p."}, "notes": ["Our DFT code projects the states on free atoms' orbitals, made orthogonal by Löwdin's method, and our own script averages over energy, so counts and shares are approximate.", "A shell's centre is the mean energy of the middle 80% of its filled states, over all its element's atoms, and its marks are the means around their 10% and 90% points. Its count includes its share of the bonds, so a formally empty shell has one too.", "Energies are from the Fermi level, and states are counted down to −12 eV, or −17 for V 3d. A shell may have gaps between its marks, so its centre is a mean and needn't be a level. Weight in a distant band can pull a mark far out, and the centre too.", "Densities of states are of both spins, and are converged to about 5%, except beside narrow peaks and in dips. Those at the Fermi level are averaged over about 0.1 eV, so beside a steep edge they take in its tail.", "The rest of the states lies in shells that aren't named, such as most elements' outer s, or in no orbital, as between the atoms. Most metals' empty p shells aren't projected on, so their neighbours' counts and shares take in part of that weight.", "The remaining notes are on the crystal's structure and ground state.", "r²SCAN can give a metal moments that are too large, or that the real one lacks, and can choose the wrong order."], "values": {"filled_shells": {"V 3d": {"electrons_per_atom": 3.8, "centre_eV": -2.36, "lower_mark_eV": -4.9, "upper_mark_eV": -0.4}, "Ni 3d": {"electrons_per_atom": 8.8, "centre_eV": -2.26, "lower_mark_eV": -4.1, "upper_mark_eV": -0.9}, "Rh 4d": {"electrons_per_atom": 8.3, "centre_eV": -3.4, "lower_mark_eV": -5.1, "upper_mark_eV": -1.2}}, "states_at_the_fermi_level_per_eV_per_atom": 0.76, "mean_states_per_eV_per_atom_in_ranges_from_the_fermi_level": {"−1.5 to 0 eV": 1.08, "−0.3 to 0 eV": 0.8, "0 to 0.3 eV": 0.95, "0 to 1.5 eV": 1.32}, "shares_at_the_fermi_level_percent": {"V 3d": 50, "Rh 4d": 22, "Ni 3d": 18, "the rest": 9}, "states_at_the_fermi_level_per_eV_per_atom_of_its_element": {"V 3d": 1.02, "Ni 3d": 0.56, "Rh 4d": 0.45}}, "structure": {"cell": {"a": 3.555, "b": 3.739, "c": 15.322}, "sites": [["V", "2a", 0, 0, 0], ["V", "4j", 0.5, 0, 0.3645], ["Ni", "4i", 0, 0, 0.2516], ["Rh", "2c", 0.5, 0.5, 0], ["Rh", "4j", 0.5, 0, 0.1277]], "relaxed_in": "r²SCAN", "starting_structure": "a calculated one from the Alexandria database"}, "ground_state": {"method": "r²SCAN", "program": "our DFT code", "energy_above_hull_meV_per_atom": 50, "magnetic_order": "antiferromagnetic"}, "notes_on_the_results": {"notes": ["Within 1.5 eV of the Fermi level the density of states, per eV and atom and averaged over about 0.1 eV, is highest (1.74) at +1.30 eV. Within 1.5 eV of the Fermi level it is lowest (0.76) at the Fermi level."]}, "run_times": {"this_property": ["Our DFT code, r²SCAN single point with density of states (16 atoms, 300 k-points, 1,710-point k-mesh for the density of states, spin-polarised): 3.5 min on 16 vCPUs (Intel Xeon)."]}}